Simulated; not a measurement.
{"formula": "K2C3O3N3H", "space_group": "Cmcm", "property": "band gap", "method": {"name": "HSE06, without phonons or spin–orbit coupling, but for the values that name the coupling", "program": "dft"}, "notes": ["HSE06's band edges were sought on its k-mesh, at points where the ground state's bands lie at or near their edges, and where its own levels pointed to a narrower gap. So a place that symmetry doesn't fix is usually taken from those bands, and is only rough.", "Coordinates of k are in the reciprocal axes of the conventional cell."], "structure": {"cell": {"a": 13.087, "b": 6.631, "c": 6.84}, "sites": [["K", "8e", 0.177, 0, 0], ["C", "4c", 0, 0.2455, 0.25], ["C", "8g", 0.0926, 0.5415, 0.25], ["O", "4c", 0, 0.0535, 0.25], ["O", "8g", 0.1726, 0.6467, 0.25], ["N", "4c", 0, 0.6402, 0.25], ["N", "8g", 0.0926, 0.3396, 0.25], ["H", "4c", 0, 0.794, 0.25]], "relaxed_in": "r²SCAN", "starting_structure": "a measured one from the Crystallography Open Database"}, "values": {"band_gap_eV": 5.89, "gap_type": "indirect, but nearly direct", "valence_top_at": "near k = (1, 0.21, 0)", "conduction_bottom_at": "zone-boundary point k = (0.5, 0.5, 0)", "least_direct_gap_eV": 5.91, "least_direct_gap_at": "near k = (0.05, 0.53, 0.01)", "band_gap_with_spin_orbit_eV": 5.89}, "measured": ["Measured: optical gap 4.94 eV (UV absorption cut-off edge)."], "ground_state": {"method": "r²SCAN", "program": "dft", "energy_above_hull_meV_per_atom": 0, "band_gap_eV": 4.94, "magnetic_order": "none"}, "notes_on_the_results": {"notes": ["Spin–orbit coupling doesn't change the gap in r²SCAN on this structure, and so is taken not to change HSE06's."], "on_the_method": {"known_error": "In our tests on crystals other than halides to which it gave 4 to 6 eV, HSE06 missed 14 measured band gaps by 0.4 eV on average, nearly always too narrow, and 28 edges of absorption by as much, either way."}}, "run_times": {"this_property": ["HSE06 single point with band energies (24 atoms, 3×3×3 k-mesh, bands at 7 k-points): 23 s on 16 vCPUs (AMD EPYC).", "r²SCAN+SOC single point with band energies (24 atoms, 36 k-points, with a search for the band edges over many further k-points): 16 s on 16 vCPUs (AMD EPYC).", "Together these used 10 vCPU-minutes.", "Of these, the runs added for a study of the band edges with spin–orbit coupling (methods run: r²SCAN+SOC) used 4.3 vCPU-minutes.", "A calculation may also rest on runs that weren't added for it."]}}